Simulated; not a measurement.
{"series": "added Cl, on bare Si(100), with buckled dimers (p(2×2))", "what_changes": "the coverage", "about": "These values are gathered from the members' own records, and the series may have further members that aren't given here. A pair of members is compared in the methods that have both. The methods disagree on it if two put it in opposite orders, each by more than any stated margin, and it's otherwise too close to tell if one is within that margin. Signs are counted likewise. A percentage is null where the mean size is within the margin. Agreement between methods doesn't show that they're right.", "quantities": [{"quantity": "the mean energy of 1/2 Cl₂(g) → Cl(surface), in eV", "methods_and_checks": ["r²SCAN+rVV10, on the lowest structures that a search on learned potentials and DFT's relaxations found. A mean or a change counts from the starting surface. RPBE, rev-vdW-DF2 and HSE06 are single points on the r²SCAN+rVV10 structures and lattice, and of those only rev-vdW-DF2 has dispersion. The cell keeps the untreated lattice, so a modified layer can be strained. Energies have no zero-point, thermal or spin–orbit terms, and none is a barrier. Against measurements, r²SCAN+rVV10 overbound atoms on metals by a mean 12% of their bonds (28% for halogens), where RPBE erred by 5%, and its shifts of levels were off by 38%. Both missed our marks. No binding energy was checked on a semiconductor."], "members": [{"member": "1.7 per nm², or 1/4 for each (1×1) cell of the unreconstructed face", "note": "The added atoms lie on the surface, and break none of its back bonds.", "r²SCAN+rVV10": -2.83, "RPBE": -2.38, "rev-vdW-DF2": -2.6, "HSE06": -2.67}, {"member": "3.4 per nm², or 1/2 for each (1×1) cell of the unreconstructed face", "note": "The added atoms lie on the surface, and break none of its back bonds.", "r²SCAN+rVV10": -2.84, "RPBE": -2.38, "rev-vdW-DF2": -2.61, "HSE06": -2.67}, {"member": "5.1 per nm², or 3/4 for each (1×1) cell of the unreconstructed face", "note": "The added atoms lie on the surface, and break none of its back bonds.", "r²SCAN+rVV10": -2.84, "RPBE": -2.37, "rev-vdW-DF2": -2.61, "HSE06": -2.67}, {"member": "6.8 per nm², or 1 for each (1×1) cell of the unreconstructed face", "note": "The added atoms lie on the surface, and break none of its back bonds.", "r²SCAN+rVV10": -2.85, "RPBE": -2.36, "rev-vdW-DF2": -2.62, "HSE06": -2.67}, {"member": "8.5 per nm², or 5/4 for each (1×1) cell of the unreconstructed face", "note": "Back bonds broken in the cell: 3. Added atoms that lie beneath a neighbour: 0. Atoms other than H, N, O, S and halogens that lie over 1.2 Å from the starting places that they best match: 1 Si (up to 4.4 Å; 1 lifted by over 1.5 Å, and at most 2.7). New bonds among the surface's own atoms: 1 Si–Si.", "r²SCAN+rVV10": -2.47, "RPBE": -1.98, "rev-vdW-DF2": -2.27, "HSE06": -2.26}, {"member": "10.2 per nm², or 3/2 for each (1×1) cell of the unreconstructed face", "note": "Back bonds broken in the cell: 5. Added atoms that lie beneath a neighbour: 0. Atoms other than H, N, O, S and halogens that lie over 1.2 Å from the starting places that they best match: 2 Si (up to 6.0 Å; 1 lifted by over 1.5 Å, and at most 3.4). New bonds among the surface's own atoms: 3 Si–Si.", "r²SCAN+rVV10": -2.38, "RPBE": -1.88, "rev-vdW-DF2": -2.18, "HSE06": -2.16}, {"member": "13.5 per nm², or 2 for each (1×1) cell of the unreconstructed face", "note": "Back bonds broken in the cell: 8. Added atoms that lie beneath a neighbour: 0. Atoms other than H, N, O, S and halogens that lie over 1.2 Å from the starting places that they best match: 3 Si (up to 5.2 Å; 3 lifted by over 1.5 Å, and at most 3.6). New bonds among the surface's own atoms: 4 Si–Si.", "r²SCAN+rVV10": -2.22, "RPBE": -1.74, "rev-vdW-DF2": -2.03, "HSE06": -2.0}], "agreement": {"margin": 0.03, "all methods": {"on_each_member's_sign": {"agree": 7, "disagree": 0}, "on_each_pair's_order": {"agree": 15, "disagree": 0, "too_close_to_tell": 6}}, "RPBE against r²SCAN+rVV10": {"on_each_member's_sign": {"agree": 7, "disagree": 0}, "on_each_pair's_order": {"agree": 15, "disagree": 0, "too_close_to_tell": 6}, "mean_difference": 0.477, "mean_absolute_difference_as_percent_of_the_mean_size": 18.1, "mean_absolute_difference_in_changes_between_members_as_percent_of_their_mean_size": 7.2}, "rev-vdW-DF2 against r²SCAN+rVV10": {"on_each_member's_sign": {"agree": 7, "disagree": 0}, "on_each_pair's_order": {"agree": 15, "disagree": 0, "too_close_to_tell": 6}, "mean_difference": 0.216, "mean_absolute_difference_as_percent_of_the_mean_size": 8.2, "mean_absolute_difference_in_changes_between_members_as_percent_of_their_mean_size": 6.6}, "HSE06 against r²SCAN+rVV10": {"on_each_member's_sign": {"agree": 7, "disagree": 0}, "on_each_pair's_order": {"agree": 15, "disagree": 0, "too_close_to_tell": 6}, "mean_difference": 0.19, "mean_absolute_difference_as_percent_of_the_mean_size": 7.2, "mean_absolute_difference_in_changes_between_members_as_percent_of_their_mean_size": 10.1}}}, {"quantity": "the rise of the vacuum level over the slab's inside, in eV", "methods_and_checks": [{"for": ["1.7 per nm², or 1/4 for each (1×1) cell of the unreconstructed face", "3.4 per nm², or 1/2 for each (1×1) cell of the unreconstructed face", "5.1 per nm², or 3/4 for each (1×1) cell of the unreconstructed face", "6.8 per nm², or 1 for each (1×1) cell of the unreconstructed face"], "about": "r²SCAN+rVV10, on the lowest structures that a search on learned potentials and DFT's relaxations found. A mean or a change counts from the starting surface. RPBE, rev-vdW-DF2 and HSE06 are single points on the r²SCAN+rVV10 structures and lattice, and of those only rev-vdW-DF2 has dispersion. The cell keeps the untreated lattice, so a modified layer can be strained. Energies have no zero-point, thermal or spin–orbit terms, and none is a barrier. Against measurements, r²SCAN+rVV10 overbound atoms on metals by a mean 12% of their bonds (28% for halogens), where RPBE erred by 5%, and its shifts of levels were off by 38%. Both missed our marks. No binding energy was checked on a semiconductor."}, {"for": ["8.5 per nm², or 5/4 for each (1×1) cell of the unreconstructed face", "10.2 per nm², or 3/2 for each (1×1) cell of the unreconstructed face", "13.5 per nm², or 2 for each (1×1) cell of the unreconstructed face"], "about": "r²SCAN+rVV10, on the lowest structures that a search on learned potentials and DFT's relaxations found. A mean or a change counts from the starting surface. RPBE, rev-vdW-DF2 and HSE06 are single points on the r²SCAN+rVV10 structures and lattice, and of those only rev-vdW-DF2 has dispersion. The cell keeps the untreated lattice, so a modified layer can be strained. Energies have no zero-point, thermal or spin–orbit terms, and none is a barrier. Against measurements, r²SCAN+rVV10 overbound atoms on metals by a mean 12% of their bonds (28% for halogens), where RPBE erred by 5%, and its shifts of levels were off by 38%. Both missed our marks. No binding energy was checked on a semiconductor. A rebuilt layer's shift of levels depends on the structure that its search ended in, which all the methods share. In 76 such layers a second search moved it by a mean 22% (0.24 eV) in r²SCAN+rVV10, and by up to 2 eV, with a change of sign. It moved 78 plain overlayers' shifts by a mean 4%, and seven of those by 0.05 to 0.5 eV."}], "members": [{"member": "1.7 per nm², or 1/4 for each (1×1) cell of the unreconstructed face", "r²SCAN+rVV10": 0.24, "RPBE": 0.26, "rev-vdW-DF2": 0.26, "HSE06": 0.28}, {"member": "3.4 per nm², or 1/2 for each (1×1) cell of the unreconstructed face", "r²SCAN+rVV10": 0.42, "RPBE": 0.44, "rev-vdW-DF2": 0.45, "HSE06": 0.48}, {"member": "5.1 per nm², or 3/4 for each (1×1) cell of the unreconstructed face", "r²SCAN+rVV10": 0.56, "RPBE": 0.58, "rev-vdW-DF2": 0.59, "HSE06": 0.65}, {"member": "6.8 per nm², or 1 for each (1×1) cell of the unreconstructed face", "r²SCAN+rVV10": 0.66, "RPBE": 0.68, "rev-vdW-DF2": 0.7, "HSE06": 0.77}, {"member": "8.5 per nm², or 5/4 for each (1×1) cell of the unreconstructed face", "r²SCAN+rVV10": 0.61, "RPBE": 0.64, "rev-vdW-DF2": 0.66, "HSE06": 0.71}, {"member": "10.2 per nm², or 3/2 for each (1×1) cell of the unreconstructed face", "r²SCAN+rVV10": 0.72, "RPBE": 0.73, "rev-vdW-DF2": 0.76, "HSE06": 0.83}, {"member": "13.5 per nm², or 2 for each (1×1) cell of the unreconstructed face", "r²SCAN+rVV10": 0.69, "RPBE": 0.71, "rev-vdW-DF2": 0.73, "HSE06": 0.8}], "agreement": {"margin": 0.03, "all methods": {"on_each_member's_sign": {"agree": 7, "disagree": 0}, "on_each_pair's_order": {"agree": 19, "disagree": 0, "too_close_to_tell": 2}}, "RPBE against r²SCAN+rVV10": {"on_each_member's_sign": {"agree": 7, "disagree": 0}, "on_each_pair's_order": {"agree": 19, "disagree": 0, "too_close_to_tell": 2}, "mean_difference": 0.02, "mean_absolute_difference_as_percent_of_the_mean_size": 3.6, "mean_absolute_difference_in_changes_between_members_as_percent_of_their_mean_size": 2.9}, "rev-vdW-DF2 against r²SCAN+rVV10": {"on_each_member's_sign": {"agree": 7, "disagree": 0}, "on_each_pair's_order": {"agree": 19, "disagree": 0, "too_close_to_tell": 2}, "mean_difference": 0.0357, "mean_absolute_difference_as_percent_of_the_mean_size": 6.4, "mean_absolute_difference_in_changes_between_members_as_percent_of_their_mean_size": 5.8}, "HSE06 against r²SCAN+rVV10": {"on_each_member's_sign": {"agree": 7, "disagree": 0}, "on_each_pair's_order": {"agree": 19, "disagree": 0, "too_close_to_tell": 2}, "mean_difference": 0.0886, "mean_absolute_difference_as_percent_of_the_mean_size": 15.9, "mean_absolute_difference_in_changes_between_members_as_percent_of_their_mean_size": 15.9}}}, {"quantity": "the energy to take off SiCl(g), in eV", "methods_and_checks": ["r²SCAN+rVV10. Each value is one local removal from the lowest structure that a search found, with ligands from within 5 Å. What stays behind was only relaxed, so a value is an upper bound, and can jump by several eV between members with the atom that was within reach and how well its hole heals. All the methods share those structures, so their agreement doesn't make such a jump a trend in etching. None has been checked against a measurement. RPBE, rev-vdW-DF2 and HSE06 are single points on the r²SCAN+rVV10 structures and lattice, and of those only rev-vdW-DF2 has dispersion. The cell keeps the untreated lattice, so a modified layer can be strained. Energies have no zero-point, thermal or spin–orbit terms, and none is a barrier."], "members": [{"member": "1.7 per nm², or 1/4 for each (1×1) cell of the unreconstructed face", "note": "Bonds cut: 3 Si–Si and 1 Si–Cl. It had none of its 1 ligand, and took 1 from other atoms.", "r²SCAN+rVV10": 5.89, "RPBE": 4.96, "rev-vdW-DF2": 5.44, "HSE06": 5.77}, {"member": "3.4 per nm², or 1/2 for each (1×1) cell of the unreconstructed face", "note": "Bonds cut: 3 Si–Si and 1 Si–Cl. It had none of its 1 ligand, and took 1 from other atoms.", "r²SCAN+rVV10": 5.94, "RPBE": 4.96, "rev-vdW-DF2": 5.47, "HSE06": 5.74}, {"member": "5.1 per nm², or 3/4 for each (1×1) cell of the unreconstructed face", "note": "Bonds cut: 3 Si–Si and 1 Si–Cl. It had none of its 1 ligand, and took 1 from other atoms.", "r²SCAN+rVV10": 6.04, "RPBE": 4.92, "rev-vdW-DF2": 5.52, "HSE06": 5.77}, {"member": "6.8 per nm², or 1 for each (1×1) cell of the unreconstructed face", "note": "Bonds cut: 3 Si–Si. It had 1 of its 1 ligand already. With the rest in its lowest known form it would be 6.11 eV in r²SCAN+rVV10.", "r²SCAN+rVV10": 6.22, "RPBE": 5.04, "rev-vdW-DF2": 5.73, "HSE06": 5.99}], "agreement": {"margin": 0.03, "all methods": {"on_each_member's_sign": {"agree": 4, "disagree": 0}, "on_each_pair's_order": {"agree": 3, "disagree": 2, "too_close_to_tell": 1}}, "RPBE against r²SCAN+rVV10": {"on_each_member's_sign": {"agree": 4, "disagree": 0}, "on_each_pair's_order": {"agree": 3, "disagree": 2, "too_close_to_tell": 1}, "mean_difference": -1.05, "mean_absolute_difference_as_percent_of_the_mean_size": 17.5, "mean_absolute_difference_in_changes_between_members_as_percent_of_their_mean_size": 81.7}, "rev-vdW-DF2 against r²SCAN+rVV10": {"on_each_member's_sign": {"agree": 4, "disagree": 0}, "on_each_pair's_order": {"agree": 5, "disagree": 0, "too_close_to_tell": 1}, "mean_difference": -0.482, "mean_absolute_difference_as_percent_of_the_mean_size": 8.0, "mean_absolute_difference_in_changes_between_members_as_percent_of_their_mean_size": 21.1}, "HSE06 against r²SCAN+rVV10": {"on_each_member's_sign": {"agree": 4, "disagree": 0}, "on_each_pair's_order": {"agree": 3, "disagree": 0, "too_close_to_tell": 3}, "mean_difference": -0.205, "mean_absolute_difference_as_percent_of_the_mean_size": 3.4, "mean_absolute_difference_in_changes_between_members_as_percent_of_their_mean_size": 44.0}}}, {"quantity": "the energy to take off SiCl₂(g), in eV", "methods_and_checks": ["r²SCAN+rVV10. Each value is one local removal from the lowest structure that a search found, with ligands from within 5 Å. What stays behind was only relaxed, so a value is an upper bound, and can jump by several eV between members with the atom that was within reach and how well its hole heals. All the methods share those structures, so their agreement doesn't make such a jump a trend in etching. None has been checked against a measurement. RPBE, rev-vdW-DF2 and HSE06 are single points on the r²SCAN+rVV10 structures and lattice, and of those only rev-vdW-DF2 has dispersion. The cell keeps the untreated lattice, so a modified layer can be strained. Energies have no zero-point, thermal or spin–orbit terms, and none is a barrier."], "members": [{"member": "1.7 per nm², or 1/4 for each (1×1) cell of the unreconstructed face", "note": "Bonds cut: 3 Si–Si and 1 Si–Cl. It had 1 of its 2 ligands, and took 1 from other atoms.", "r²SCAN+rVV10": 5.39, "RPBE": 4.22, "rev-vdW-DF2": 4.73, "HSE06": 5.22}, {"member": "3.4 per nm², or 1/2 for each (1×1) cell of the unreconstructed face", "note": "Bonds cut: 3 Si–Si and 1 Si–Cl. It had 1 of its 2 ligands, and took 1 from other atoms.", "r²SCAN+rVV10": 5.44, "RPBE": 4.14, "rev-vdW-DF2": 4.75, "HSE06": 5.16}, {"member": "5.1 per nm², or 3/4 for each (1×1) cell of the unreconstructed face", "note": "Bonds cut: 3 Si–Si and 1 Si–Cl. It had 1 of its 2 ligands, and took 1 from other atoms.", "r²SCAN+rVV10": 5.45, "RPBE": 4.0, "rev-vdW-DF2": 4.73, "HSE06": 5.1}, {"member": "6.8 per nm², or 1 for each (1×1) cell of the unreconstructed face", "note": "Bonds cut: 3 Si–Si and 1 Si–Cl. It had 1 of its 2 ligands, and took 1 from other atoms.", "r²SCAN+rVV10": 5.6, "RPBE": 4.0, "rev-vdW-DF2": 4.84, "HSE06": 5.15}, {"member": "8.5 per nm², or 5/4 for each (1×1) cell of the unreconstructed face", "note": "Bonds cut: 1 Si–Si and 1 Si–Cl. It had 2 of its 2 ligands already.", "r²SCAN+rVV10": 1.87, "RPBE": 0.65, "rev-vdW-DF2": 1.52, "HSE06": 1.31}, {"member": "10.2 per nm², or 3/2 for each (1×1) cell of the unreconstructed face", "note": "Bonds cut: 1 Si–Si and 1 Si–Cl. It had 2 of its 2 ligands already.", "r²SCAN+rVV10": 1.9, "RPBE": 0.87, "rev-vdW-DF2": 1.57, "HSE06": 1.4}, {"member": "13.5 per nm², or 2 for each (1×1) cell of the unreconstructed face", "note": "Bonds cut: 1 Si–Si and 1 Si–Cl. It had 2 of its 2 ligands already.", "r²SCAN+rVV10": 1.81, "RPBE": 0.87, "rev-vdW-DF2": 1.52, "HSE06": 1.32}], "agreement": {"margin": 0.03, "all methods": {"on_each_member's_sign": {"agree": 7, "disagree": 0}, "on_each_pair's_order": {"agree": 12, "disagree": 5, "too_close_to_tell": 4}}, "RPBE against r²SCAN+rVV10": {"on_each_member's_sign": {"agree": 7, "disagree": 0}, "on_each_pair's_order": {"agree": 12, "disagree": 5, "too_close_to_tell": 4}, "mean_difference": -1.24, "mean_absolute_difference_as_percent_of_the_mean_size": 31.7, "mean_absolute_difference_in_changes_between_members_as_percent_of_their_mean_size": 13.4}, "rev-vdW-DF2 against r²SCAN+rVV10": {"on_each_member's_sign": {"agree": 7, "disagree": 0}, "on_each_pair's_order": {"agree": 16, "disagree": 0, "too_close_to_tell": 5}, "mean_difference": -0.543, "mean_absolute_difference_as_percent_of_the_mean_size": 13.8, "mean_absolute_difference_in_changes_between_members_as_percent_of_their_mean_size": 11.5}, "HSE06 against r²SCAN+rVV10": {"on_each_member's_sign": {"agree": 7, "disagree": 0}, "on_each_pair's_order": {"agree": 14, "disagree": 3, "too_close_to_tell": 4}, "mean_difference": -0.4, "mean_absolute_difference_as_percent_of_the_mean_size": 10.2, "mean_absolute_difference_in_changes_between_members_as_percent_of_their_mean_size": 7.9}}}, {"quantity": "the energy to take off SiCl₄(g), in eV", "methods_and_checks": ["r²SCAN+rVV10. Each value is one local removal from the lowest structure that a search found, with ligands from within 5 Å. What stays behind was only relaxed, so a value is an upper bound, and can jump by several eV between members with the atom that was within reach and how well its hole heals. All the methods share those structures, so their agreement doesn't make such a jump a trend in etching. None has been checked against a measurement. RPBE, rev-vdW-DF2 and HSE06 are single points on the r²SCAN+rVV10 structures and lattice, and of those only rev-vdW-DF2 has dispersion. The cell keeps the untreated lattice, so a modified layer can be strained. Energies have no zero-point, thermal or spin–orbit terms, and none is a barrier."], "members": [{"member": "5.1 per nm², or 3/4 for each (1×1) cell of the unreconstructed face", "note": "Bonds cut: 3 Si–Si and 3 Si–Cl. It had 1 of its 4 ligands, and took 3 from other atoms. With the rest in its lowest known form it would be 5.76 eV in r²SCAN+rVV10.", "r²SCAN+rVV10": 5.87, "RPBE": 4.38, "rev-vdW-DF2": 5.34, "HSE06": 5.45}, {"member": "6.8 per nm², or 1 for each (1×1) cell of the unreconstructed face", "note": "Bonds cut: 3 Si–Si and 3 Si–Cl. It had 1 of its 4 ligands, and took 3 from other atoms.", "r²SCAN+rVV10": 5.93, "RPBE": 4.31, "rev-vdW-DF2": 5.4, "HSE06": 5.4}, {"member": "8.5 per nm², or 5/4 for each (1×1) cell of the unreconstructed face", "note": "Bonds cut: 1 Si–Si and 1 Si–Cl. It had 3 of its 4 ligands, and took 1 from other atoms.", "r²SCAN+rVV10": 2.15, "RPBE": 0.81, "rev-vdW-DF2": 1.99, "HSE06": 1.52}, {"member": "10.2 per nm², or 3/2 for each (1×1) cell of the unreconstructed face", "note": "Bonds cut: 1 Si–Si and 1 Si–Cl. It had 3 of its 4 ligands, and took 1 from other atoms. With the rest in its lowest known form it would be 0.38 eV in r²SCAN+rVV10.", "r²SCAN+rVV10": 1.07, "RPBE": -0.39, "rev-vdW-DF2": 0.92, "HSE06": 0.32}, {"member": "13.5 per nm², or 2 for each (1×1) cell of the unreconstructed face", "note": "Bonds cut: 1 Si–Si and 1 Si–Cl. It had 3 of its 4 ligands, and took 1 from other atoms.", "r²SCAN+rVV10": 1.67, "RPBE": 0.39, "rev-vdW-DF2": 1.42, "HSE06": 0.95}], "agreement": {"margin": 0.03, "all methods": {"on_each_member's_sign": {"agree": 4, "disagree": 1}, "on_each_pair's_order": {"agree": 9, "disagree": 1}}, "RPBE against r²SCAN+rVV10": {"on_each_member's_sign": {"agree": 4, "disagree": 1}, "on_each_pair's_order": {"agree": 9, "disagree": 1}, "mean_difference": -1.44, "mean_absolute_difference_as_percent_of_the_mean_size": 43.1, "mean_absolute_difference_in_changes_between_members_as_percent_of_their_mean_size": 6.0}, "rev-vdW-DF2 against r²SCAN+rVV10": {"on_each_member's_sign": {"agree": 5, "disagree": 0}, "on_each_pair's_order": {"agree": 10, "disagree": 0}, "mean_difference": -0.324, "mean_absolute_difference_as_percent_of_the_mean_size": 9.7, "mean_absolute_difference_in_changes_between_members_as_percent_of_their_mean_size": 8.1}, "HSE06 against r²SCAN+rVV10": {"on_each_member's_sign": {"agree": 5, "disagree": 0}, "on_each_pair's_order": {"agree": 9, "disagree": 1}, "mean_difference": -0.61, "mean_absolute_difference_as_percent_of_the_mean_size": 18.3, "mean_absolute_difference_in_changes_between_members_as_percent_of_their_mean_size": 6.1}}}, {"quantity": "the energy to take off SiCl₃(g), in eV", "methods_and_checks": ["r²SCAN+rVV10. Each value is one local removal from the lowest structure that a search found, with ligands from within 5 Å. What stays behind was only relaxed, so a value is an upper bound, and can jump by several eV between members with the atom that was within reach and how well its hole heals. All the methods share those structures, so their agreement doesn't make such a jump a trend in etching. None has been checked against a measurement. RPBE, rev-vdW-DF2 and HSE06 are single points on the r²SCAN+rVV10 structures and lattice, and of those only rev-vdW-DF2 has dispersion. The cell keeps the untreated lattice, so a modified layer can be strained. Energies have no zero-point, thermal or spin–orbit terms, and none is a barrier."], "members": [{"member": "8.5 per nm², or 5/4 for each (1×1) cell of the unreconstructed face", "note": "Bonds cut: 1 Si–Si. It had 3 of its 3 ligands already.", "r²SCAN+rVV10": 2.82, "RPBE": 1.67, "rev-vdW-DF2": 2.8, "HSE06": 2.34}, {"member": "10.2 per nm², or 3/2 for each (1×1) cell of the unreconstructed face", "note": "Bonds cut: 1 Si–Si and 4 Si–Cl. It had 3 of its 3 ligands, but by the net change it left 2 of those behind, and took 2 from other atoms.", "r²SCAN+rVV10": 2.72, "RPBE": 1.52, "rev-vdW-DF2": 2.67, "HSE06": 2.21}, {"member": "13.5 per nm², or 2 for each (1×1) cell of the unreconstructed face", "note": "Bonds cut: 1 Si–Si. It had 3 of its 3 ligands already.", "r²SCAN+rVV10": 2.33, "RPBE": 1.25, "rev-vdW-DF2": 2.36, "HSE06": 1.84}], "agreement": {"margin": 0.03, "all methods": {"on_each_member's_sign": {"agree": 3, "disagree": 0}, "on_each_pair's_order": {"agree": 3, "disagree": 0}}, "RPBE against r²SCAN+rVV10": {"on_each_member's_sign": {"agree": 3, "disagree": 0}, "on_each_pair's_order": {"agree": 3, "disagree": 0}, "mean_difference": -1.14, "mean_absolute_difference_as_percent_of_the_mean_size": 43.6, "mean_absolute_difference_in_changes_between_members_as_percent_of_their_mean_size": 24.5}, "rev-vdW-DF2 against r²SCAN+rVV10": {"on_each_member's_sign": {"agree": 3, "disagree": 0}, "on_each_pair's_order": {"agree": 3, "disagree": 0}, "mean_difference": -0.0133, "mean_absolute_difference_as_percent_of_the_mean_size": 1.3, "mean_absolute_difference_in_changes_between_members_as_percent_of_their_mean_size": 16.3}, "HSE06 against r²SCAN+rVV10": {"on_each_member's_sign": {"agree": 3, "disagree": 0}, "on_each_pair's_order": {"agree": 3, "disagree": 0}, "mean_difference": -0.493, "mean_absolute_difference_as_percent_of_the_mean_size": 18.8, "mean_absolute_difference_in_changes_between_members_as_percent_of_their_mean_size": 6.1}}}]}